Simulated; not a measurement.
{"formula": "K2SmMoO4(PO4)", "space_group": "Ibca", "property": "band gap", "method": {"name": "HSE06, without phonons or spin–orbit coupling", "program": "our DFT code"}, "notes": ["Real 4f levels can lie within the gap, and absorb light below it.", "Coordinates of k are in the reciprocal axes of the conventional cell.", "The remaining notes are on the crystal's structure and ground state.", "Sm is calculated as trivalent, with its 4f electrons held in the core, so their moment and levels are left out. Its PAW file is pslibrary's, regenerated with an added f projector that was set by agreement with VASP.", "Sm's empty 4f level may really lie below the conduction band, and narrow the gap."], "structure": {"cell": {"a": 7.016, "b": 12.304, "c": 19.767}, "sites": [["K", "16f", 0.0324, 0.0788, 0.1556], ["Sm", "8d", 0.25, 0.325, 0], ["Mo", "8e", 0, 0.25, 0.3328], ["P", "8d", 0.25, 0.0705, 0], ["O", "16f", 0.0541, 0.1363, 0.7829], ["O", "16f", 0.0796, 0.1494, 0.0091], ["O", "16f", 0.2052, 0.2211, 0.3835], ["O", "16f", 0.2284, 0.0036, 0.5618]], "relaxed_in": "r²SCAN", "starting_structure": "a measured one from the Crystallography Open Database"}, "values": {"band_gap_eV": 5.56, "gap_type": "direct", "valence_top_at": "zone-boundary point k = (0, 0, 1)", "conduction_bottom_at": "zone-boundary point k = (0, 0, 1)", "least_direct_gap_eV": 5.56}, "ground_state": {"method": "r²SCAN", "program": "our DFT code", "energy_above_hull_meV_per_atom": 0, "band_gap_eV": 4.4, "magnetic_order_without_4f_moments": "none"}, "notes_on_the_results": {"on_the_method": {"known_error": "In our tests on 35 oxides of early transition metals to which it gave over 4 eV, HSE06's gap was always wider than the measured one, mostly an edge of absorption, by 1.0 eV on average."}}, "run_times": {"this_property": ["Our DFT code, HSE06 single point with band energies (52 atoms, 9 k-points, bands at 5 k-points): 5.7 min on 32 vCPUs (AMD EPYC)."]}}